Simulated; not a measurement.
{"material": "amorphous Ge₂₉Sb₁₉Se₂₉Te₂₃", "family": "selector and phase-change alloys", "design": {"base": "Te", "second": "Ge", "second_percent": 29, "third": "Se", "third_percent": 29, "fourth": "Sb", "fourth_percent": 19}, "nominal_atomic_percent": {"Ge": 29.0, "Sb": 19.0, "Se": 29.0, "Te": 23.0}, "method": "One cell of this glass, which learned potentials quenched from the melt and DFT then relaxed. One cell's values scatter about the glass's. The melts were cooled under a load, which was chosen to bring six trial glasses near their measured densities. So fast a quench leaves more disorder than a real glass has, and the composition may really crystallise or unmix. VASP then calculated the cells in r²SCAN+rVV10 at one k-point, without spin. A cell counts as relaxed if no force is over 0.15 eV/Å. A learned potential proposes how the ions follow a strain or a field, and directions in which it slides are pinned. That can leave one cell's modulus a fifth too high. The moduli are Voigt's averages, an upper bound. Neighbours are counted within 0.4 Å of the sum of their covalent radii but not across four-membered rings, and their means are over the atoms. The mean bond length averages each kind of bond's median. The formation energy is from the elements' crystals and molecules, whose runs had their own cutoff and k-meshes, with no correction. The electrons' responses are plain r²SCAN's. The spectrum is of independent electrons on a finer mesh, with the empty bands raised by HSE06's shift. Tauc's line is fitted where α is 100,000 to 400,000 per cm. The index is at 1550 nm, from that spectrum alone. The index leaves out the defects' absorption, below the Tauc gap or under 0.25 eV in r²SCAN. A nearly gapless cell's index can be a fifth from the others'.", "check_against_measurements": {"summary": "Against measurements on chalcogenide films and glasses, this method's mean error, and its root-mean-square error in a change, were: density 3% low and 4% (32 cases, and 1 with no value); Young's modulus 14% low and 20% (32 cases); index 7% high and 11% (18 cases); dielectric constant κ 4% high and 24% (8 cases, and 2 with no value); Tauc gap 22% low and 29% (27 cases). Over amorphous materials of all sorts, they were 1% high and 2% for 50 bond lengths, and 1% high and 13% for 53 coordination numbers. Between like materials the Tauc gap did no better than predicting no change. There were too few cases to judge dielectric constant κ. No formation energy or thermal conductivity was compared.", "properties": {"density": {"bar": "met", "least_change_taken_as_resolved": "10%"}, "Young's modulus": {"bar": "missed, with an error in a change of 20%, against a bar of 13% and 44% for predicting no change", "least_change_taken_as_resolved": "22%"}, "refractive index": {"bar": "missed, with an error in a change of 11%, against a bar of 3.5% and 22% for predicting no change", "least_change_taken_as_resolved": "13%"}, "mean bond length": {"bar": "missed, with an error in a change of 2.7% among films, against a bar of 2% and 22% for predicting no change", "least_change_taken_as_resolved": "4%"}, "mean coordination number": {"bar": "missed, with an error in a change of 13% (15% among films), against a bar of 10% and 69% for predicting no change", "least_change_taken_as_resolved": "17%"}}, "failed": {"Tauc gap, between like materials": "an error in a change of 29%, against a bar of 9% and 24% for predicting no change"}}, "atoms_in_the_cell": {"Ge": 28, "Sb": 18, "Se": 28, "Te": 22}, "density_g_per_cm3": 5.304, "youngs_modulus_gpa": 24.231, "mean_coordination": 2.812, "mean_bond_length_angstrom": 2.641, "formation_energy_ev_per_atom": -0.058, "bulk_modulus_gpa": 18.932, "shear_modulus_gpa": 9.416, "failures": [], "structure_from_the_learned_potential": {"cubic_cell_side_angstrom": 14.188, "positions_angstrom": {"Ge": [[4.752, 13.428, 2.199], [2.467, 2.525, 9.331], [3.533, 11.953, 3.778], [3.317, 6.158, 12.583], [7.529, 7.497, 9.884], [9.55, 10.787, 1.846], [12.139, 12.85, 1.543], [3.491, 1.518, 4.911], [7.09, 12.275, 12.954], [9.772, 3.638, 13.421], [4.489, 9.513, 11.612], [8.655, 5.846, 5.695], [5.352, 3.179, 0.338], [4.997, 6.799, 0.082], [4.337, 8.776, 6.132], [8.682, 8.059, 3.552], [14.175, 13.728, 8.823], [4.328, 11.354, 8.324], [6.66, 4.246, 10.953], [13.412, 3.744, 8.782], [10.873, 12.902, 7.372], [13.045, 9.572, 14.153], [13.227, 4.997, 12.42], [6.741, 11.637, 5.444], [13.963, 8.089, 9.599], [10.066, 4.784, 9.408], [0.908, 6.766, 12.918], [1.324, 12.688, 1.182]], "Sb": [[2.349, 13.399, 5.78], [5.489, 13.976, 11.552], [0.73, 4.103, 4.937], [4.439, 4.393, 2.919], [12.18, 3.683, 2.091], [1.114, 6.908, 7.517], [12.8, 1.098, 12.703], [8.497, 3.185, 5.442], [12.267, 9.642, 6.718], [9.054, 0.843, 10.581], [3.259, 5.518, 5.481], [11.565, 11.354, 10.839], [11.041, 8.894, 12.354], [12.383, 1.788, 4.564], [8.494, 1.445, 2.064], [10.36, 14.091, 3.726], [3.64, 7.314, 10.162], [5.748, 9.305, 0.657]], "Se": [[13.583, 10.342, 8.914], [14.083, 13.894, 2.653], [6.815, 6.927, 4.523], [10.695, 1.617, 0.664], [11.759, 0.28, 8.906], [5.727, 5.971, 9.094], [7.042, 13.416, 9.59], [8.673, 8.484, 1.213], [1.136, 8.711, 11.431], [3.415, 9.906, 13.681], [9.096, 13.83, 6.085], [3.767, 11.569, 10.625], [6.735, 5.202, 0.173], [3.5, 6.592, 1.971], [2.01, 10.766, 2.402], [2.395, 2.632, 3.082], [0.539, 8.081, 0.717], [10.966, 3.163, 6.263], [1.35, 4.717, 9.744], [8.947, 3.845, 2.951], [12.006, 7.145, 10.647], [11.15, 2.805, 11.473], [8.743, 5.729, 11.359], [5.109, 10.151, 4.076], [2.593, 10.313, 7.112], [6.869, 9.815, 12.411], [12.58, 12.104, 5.902], [13.254, 5.448, 6.901]], "Te": [[9.689, 12.686, 12.776], [7.046, 12.463, 1.418], [9.344, 7.071, 7.892], [10.715, 6.669, 4.275], [0.374, 8.674, 5.349], [14.125, 5.702, 2.857], [14.065, 11.904, 13.329], [5.824, 0.957, 3.835], [0.03, 2.991, 0.126], [9.072, 10.424, 4.606], [0.947, 0.765, 11.091], [6.416, 9.899, 7.667], [8.018, 3.002, 8.82], [3.252, 0.036, 0.254], [9.745, 10.965, 8.74], [11.361, 5.78, 0.055], [0.658, 1.755, 7.384], [3.584, 3.597, 12.529], [12.219, 10.177, 2.406], [4.298, 3.261, 6.766], [4.603, 13.785, 7.501], [7.316, 1.704, 12.762]]}}, "structure_relaxed_by_dft": {"cubic_cell_side_angstrom": 14.251, "positions_angstrom": {"Ge": [[4.748, 13.542, 2.127], [2.933, 2.604, 9.117], [3.521, 12.111, 3.737], [3.321, 6.203, 12.7], [7.596, 7.547, 9.986], [9.553, 10.767, 1.843], [12.023, 13.037, 1.418], [3.478, 1.583, 4.942], [7.129, 12.276, 13.03], [9.831, 3.587, 13.432], [4.441, 9.596, 11.732], [8.661, 5.852, 5.755], [5.318, 3.104, 0.337], [5.02, 6.763, 0.132], [4.169, 8.93, 6.13], [8.645, 8.072, 3.599], [0.17, 13.768, 8.885], [4.347, 11.476, 8.419], [6.6, 4.242, 10.97], [13.803, 3.783, 9.001], [11.12, 12.931, 7.353], [13.104, 9.677, 14.146], [13.336, 4.976, 12.497], [6.757, 11.727, 5.546], [13.836, 7.741, 9.706], [10.032, 4.931, 9.566], [0.892, 6.735, 13.109], [1.246, 12.71, 1.134]], "Sb": [[2.416, 13.475, 5.819], [5.523, 14.032, 11.683], [0.613, 4.095, 5.024], [4.537, 4.215, 2.745], [12.243, 3.677, 2.132], [1.354, 6.89, 7.549], [12.811, 1.075, 12.741], [8.608, 3.169, 5.492], [12.541, 9.612, 6.654], [9.07, 0.843, 10.435], [3.039, 5.601, 5.472], [11.558, 11.347, 10.862], [10.924, 9.051, 12.54], [12.501, 1.682, 4.658], [8.52, 1.413, 2.071], [10.476, 14.209, 3.715], [3.581, 7.433, 10.278], [5.72, 9.276, 0.716]], "Se": [[13.606, 10.1, 9.009], [14.024, 14.125, 2.358], [6.797, 6.974, 4.626], [10.733, 1.572, 0.663], [12.027, 0.25, 8.872], [5.713, 6.144, 9.179], [7.031, 13.416, 9.688], [8.669, 8.442, 1.252], [1.011, 8.578, 11.509], [3.387, 9.934, 13.815], [9.278, 13.816, 6.108], [3.742, 11.663, 10.728], [6.735, 5.141, 0.221], [3.585, 6.55, 2.066], [1.907, 10.86, 2.508], [2.35, 2.672, 3.114], [0.383, 8.105, 0.808], [11.104, 3.338, 6.166], [1.768, 4.772, 9.655], [8.917, 3.821, 2.961], [11.791, 7.176, 10.97], [11.208, 2.782, 11.449], [8.627, 5.754, 11.522], [5.091, 10.318, 4.13], [2.554, 10.51, 7.217], [6.846, 9.798, 12.542], [12.84, 12.124, 5.901], [13.441, 5.476, 7.058]], "Te": [[9.716, 12.773, 12.715], [7.045, 12.489, 1.422], [9.362, 7.172, 7.899], [10.695, 6.647, 4.26], [0.614, 8.652, 5.293], [14.123, 5.735, 2.921], [14.242, 11.928, 13.226], [5.817, 1.006, 3.811], [0.003, 2.99, 0.122], [9.076, 10.44, 4.62], [0.866, 0.953, 11.106], [6.344, 9.907, 7.712], [7.997, 3.095, 8.805], [3.187, 14.236, 0.181], [9.789, 11.128, 8.7], [11.427, 5.714, 0.04], [0.878, 1.797, 7.456], [3.547, 3.617, 12.643], [12.245, 10.311, 2.333], [4.41, 3.448, 6.719], [4.682, 13.884, 7.489], [7.425, 1.738, 12.634]]}}, "run_times": ["melt and quench on a learned NEP in LAMMPS, and an anneal on PET-MAD-S 1.6, 6 runs (96 to 104 atoms): 826 to 1,225 s each on 4 vCPUs (AMD EPYC).", "r²SCAN+rVV10 relaxation in VASP, 6 runs (96 to 104 atoms): 525 to 1,118 s each on 16 vCPUs (AMD EPYC, Intel Xeon).", "r²SCAN response to a field in VASP, 3 runs (96 to 104 atoms): 1,480 to 2,578 s each on 16 vCPUs (AMD EPYC).", "r²SCAN+rVV10 force constants in VASP, 3 runs (96 to 104 atoms): 524 to 626 s each on 16 vCPUs (AMD EPYC, Intel Xeon).", "r²SCAN+rVV10 elastic constants in VASP, 6 runs (96 to 104 atoms): 672 to 1,793 s each on 16 vCPUs (AMD EPYC, Intel Xeon).", "HSE06 levels in VASP, 4 runs (96 to 104 atoms): 167 to 242 s each on 16 vCPUs (AMD EPYC, Intel Xeon).", "r²SCAN optical spectrum in VASP, 4 runs (96 to 104 atoms): 423 to 931 s each on 16 vCPUs (AMD EPYC, Intel Xeon).", "r²SCAN response to a field in VASP, with no result: 87 s on 16 vCPUs (AMD EPYC)."]}